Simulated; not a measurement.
{"formula": "Ca2NiIrO6", "space_group": "P2_1/c", "property": "dielectric response", "method": {"name": "r²SCAN+U (U = 2.4 eV on Ni) finite displacements for the vibrations and the Born charges, by forces and Berry phases, and HSE06 perturbation theory for the electronic permittivity, at 0 K, in its magnetic order and averaged over that order's domains", "program": "dft", "known_error": "In our tests of this method on magnetic insulators in which HSE06 gave a value, most of them with a U, the electronic permittivity was typically 5% from the measured one (12 crystals, whose mean errors reached 10%), and the static one typically 7% (15, many measured at room temperature, whose mean errors reached 21%), but no tested crystal had a moment on a 4d or 5d metal."}, "notes": ["Perturbation theory here doesn't take r²SCAN with spin, so the electronic permittivity is HSE06's, on the same structure.", "The indices and the reflectance, at normal incidence, hold well below the gap and above the vibrations, and the polarisability is by Clausius and Mossotti's relation. A single permittivity is a mean over directions, and the single index and the reflectance follow from the mean electronic permittivity. The principal indices are listed lowest first, and the birefringence is their spread.", "Tensors have x along a and y in the plane of a and b, and a Born tensor is that of the atom at its site's listed position, with a row for each direction of the field. An element's sites are numbered in the structure's order.", "The listed frequencies are harmonic, at Γ and transverse, with each degenerate set given once. Stability away from Γ wasn't calculated.", "The values leave out spin–orbit coupling.", "The remaining notes are on the crystal's structure and ground state.", "With spin–orbit coupling a gap in r²SCAN+U is usually too narrow, so it needn't be nearer the real one than the gap without.", "The magnetic orders were compared without spin–orbit coupling, which is strong on Ir, and can change which is lowest.", "r²SCAN+U can choose the wrong magnetic order, or give one to a crystal that really has none."], "caution": "Some of these results are doubtful; see the notes after them.", "values": {"static_permittivity": 17.1, "electronic_permittivity": 6.3, "ionic_permittivity": 10.8, "refractive_index": 2.51, "principal_refractive_indices": [2.471, 2.516, 2.539], "birefringence": 0.068, "reflectance_below_the_gap": 0.185, "electronic_polarisability_Å3_per_formula_unit": 17.3, "static_permittivity_tensor": [[16.5, 0, 0.1], [0, 16.8, 0], [0.1, 0, 18.0]], "electronic_permittivity_tensor": [[6.17, 0, 0.1], [0, 6.45, 0], [0.1, 0, 6.27]], "born_charges_e": [{"site": "Ca", "mean": 2.48, "tensor": [[2.51, 0.15, 0.22], [0.26, 2.5, 0.16], [-0.12, 0.39, 2.43]]}, {"site": "Ni", "mean": 2.83, "tensor": [[2.76, 0.21, -0.26], [-0.23, 2.91, 0], [0.28, 0.08, 2.82]]}, {"site": "Ir", "mean": 6.9, "tensor": [[6.94, 0.48, 0.55], [-0.25, 6.9, 0.02], [-0.33, -0.18, 6.84]]}, {"site": "O1", "mean": -2.41, "tensor": [[-3.19, 0.99, -0.4], [1.19, -2.39, 0.37], [-0.33, 0.15, -1.66]]}, {"site": "O2", "mean": -2.49, "tensor": [[-2.32, -1.26, -0.44], [-1.06, -3.45, -0.64], [-0.27, -0.39, -1.69]]}, {"site": "O3", "mean": -2.45, "tensor": [[-1.85, 0, 0.47], [0.16, -1.57, 0.18], [0.75, 0.34, -3.92]]}], "infrared_active_frequencies_cm-1": [94, 113, 144, 154, 166, 174, 189, 204, 211, 218, 231, 238, 242, 257, 262, 286, 300, 319, 324, 352, 362, 384, 403, 413, 435, 438, 462, 589, 590, 602, 606, 614, 630], "permittivity_that_each_adds": [0.0, 0.13, 0.0, 0.11, 0.02, 0.06, 1.19, 0.44, 0.23, 0.1, 0.85, 0.41, 0.52, 0.34, 0.41, 0.01, 0.32, 0.0, 0.21, 1.19, 0.27, 0.04, 0.54, 1.15, 0.09, 0.06, 0.13, 0.73, 0.07, 0.54, 0.0, 0.61, 0.0], "other_optical_frequencies_cm-1": [165, 168, 175, 196, 199, 222, 224, 254, 255, 263, 312, 324, 371, 386, 433, 438, 442, 462, 565, 570, 577, 678, 699, 725], "highest_polar_longitudinal_frequency_cm-1": 735}, "structure": {"cell": {"a": 5.354, "b": 5.551, "c": 9.31, "beta": 124.87}, "sites": [["Ca", "4e", 0.2335, 0.0596, 0.7484], ["Ni", "2a", 0, 0, 0], ["Ir", "2d", 0.5, 0, 0.5], ["O", "4e", 0.1612, 0.194, 0.454], ["O", "4e", 0.2604, 0.7113, 0.4497], ["O", "4e", 0.3506, 0.0276, 0.2568]], "relaxed_in": "r²SCAN+U (U = 2.4 eV on Ni)", "starting_structure": "a calculated one from the Materials Project"}, "ground_state": {"method": "r²SCAN+U", "program": "dft", "energy_above_hull_meV_per_atom": 0, "magnetic_order": "antiferromagnetic"}, "notes_on_the_results": {"notes": ["Of the 10.8 that the ions add to the mean permittivity, 1.19 comes from the vibration at 189 cm⁻¹ (kinetic energy 68% Ca, 14% Ir and 12% O), 1.19 from that at 352 cm⁻¹ (74% O and 18% Ir) and 1.15 from that at 413 cm⁻¹ (82% O). The lowest vibration that adds 0.1 or more is at 113 cm⁻¹ (69% Ir and 17% O), and adds 0.13. The polar vibrations' mean frequency, weighted by what each adds and taken over inverse squares, is 271 cm⁻¹.", "The lowest optical vibration's kinetic energy is 59% Ir, 19% O and 17% Ca, and the highest one's 100% O.", "Where the gap without exact exchange is narrow or closed, as it is here, HSE06's electronic permittivity can be far off.", "The structure's symmetry forbids piezoelectricity.", "For comparison, the crystal was relaxed again and calculated wholly in PBEsol, with a U of 2.5 eV on Ir and 6.2 eV on Ni. Its volume there is 0.7% smaller. Its gap on the k-mesh is then 0.55 eV. That gives a mean electronic permittivity of 9.74 and a static one of 21.0, with the lowest vibration at 89 cm⁻¹. That relaxation, and any run in PBEsol with phonons or Berry phases, count in this record's times, but not in its values.", "The remaining notes are on the crystal's structure and ground state.", "In its magnetic order, a distortion shifts atoms by up to 0.03 Å, which is averaged out in the structure that is given.", "The ground state's band edges weren't searched for again with spin–orbit coupling, so its gap with that may be too wide.", "The crystal has moments on Ir, which has no U, and in our tests on such compounds the gap in r²SCAN+U was typically a third of HSE06's."]}, "run_times": {"this_property": ["r²SCAN+U finite-difference Γ-point phonons with their ground state (40 atoms, 84 k-points, spin-polarised): 2.0 h on 16 vCPUs (AMD EPYC).", "r²SCAN+U single point with Berry-phase polarisation, 121 runs (40 atoms, 112 k-points, spin-polarised): 1.7 to 4.7 min each on 16 vCPUs, summing to 5.6 h.", "HSE06 single point (40 atoms, 16 k-points, spin-polarised): 2.1 min on 16 vCPUs (AMD EPYC).", "HSE06 DFPT permittivity and Born charges with their ground state (40 atoms, 16 k-points, further k-points of its own for the field's response, spin-polarised): 26 min on 32 vCPUs (AMD EPYC).", "PBEsol+U single point, 3 runs (40 atoms, spin-polarised): from 27 s (24 k-points) to 98 s (96 k-points) on 16 vCPUs (AMD EPYC), summing to 3.5 min.", "PBEsol+U relaxation (40 atoms, 48 k-points, spin-polarised, 6 steps): 67 s on 16 vCPUs (AMD EPYC).", "PBEsol+U single point with band energies, 3 runs (40 atoms, 84 k-points, spin-polarised): from 1.9 min (bands at 30 k-points) to 4.7 min (bands at 175 k-points) on 16 vCPUs (AMD EPYC), summing to 9.1 min.", "PBEsol+U DFPT Γ-point phonons, permittivity and Born charges with their ground state (40 atoms, 84 k-points, further k-points of its own for the field's response, spin-polarised): 76 min on 16 vCPUs (AMD EPYC).", "Together these used 160 vCPU-hours."]}}